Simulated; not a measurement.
{"step": "CH3N(C)CHC* → CH3NC* + CHC*", "face": "Co(0001)", "about": "Part of a network of reactions for the thermal atomic layer deposition of Co on itself. The slab was cut from the crystal at rev-vdW-DF2's lattice (a = 2.478, c = 4.003 Å), and is 6.0 Å thick, with its lowest 50% of atoms held. It's a magnet in rev-vdW-DF2, with up to 1.7 μB on an atom, and the learned potentials that proposed its structures take no spin. In rev-vdW-DF2's tests of this slab with Cl, CO and an adatom, a finer k-mesh than the energies' moved an energy of adsorption by up to 0.02 eV (1.2%), a wider cell (where the site was the same) by 0.01 eV (0.7%), and more held layers by 0.02 eV (0.9%), where the percentages are of those energies' mean size. r²SCAN+rVV10 makes the clean slab a stronger magnet than rev-vdW-DF2 does (1.80 μB an atom against 1.67), and can stand apart on it: counted from CH₄ and H₂, it puts a C atom 0.67 eV higher, against at most 0.13 on the pure metals without spin.", "method": "Plane-wave PAW DFT in our DFT code. rev-vdW-DF2 made the structures and vibrations, from starts that learned potentials proposed, and r²SCAN+rVV10, optB88-vdW and RPBE are single points on those structures. optB88-vdW is close kin to rev-vdW-DF2, so their agreement shows little, and RPBE has no dispersion, so it binds large fragments too weakly. A star marks what is adsorbed. Each fragment is alone in its cell on a clean face, where a film that grows is crowded and rough. Energies are electronic, with no zero-point energy unless they say so. The slab is Co64, with its lowest 32 atoms held, in a cell of 0.85 nm² by 22.5 Å, with a dipole correction. Its k-mesh is 2×2 shifted for structures and 3×3 shifted for energies, which are extrapolated from a Gaussian smearing of 0.2 eV. Each energy had a search for lower electronic states. rev-vdW-DF2's also tested for a magnet, and the other methods have spin only where it found one. Wavenumbers are with the slab held still, so by the reduced mass the stretch of a bond to one of its atoms is too low, by up to about half where that atom is much the lighter. Reactants and products are each at their lowest found, and apart, from runs that aren't among those timed here. Atoms count as bonded within 1.22 times the sum of their covalent radii plus 0.1 Å, and hollows of different stacking aren't told apart.", "search": "The learned potential PET-MAD began 18 scans and 40 guesses with the bonds half made, and refined the lowest, which it also tried at 24 other places. Another learned potential climbed from 32 copies of the lowest tops. DFT tried 3 of the lowest paths, and a lower one may exist. Moves between sites and conformers are taken to be faster than the step. One calculator jumped between all these structures, which is the likely cause of any warning on its trajectory's energy.", "known_errors": ["Against 15 barriers of small molecules on Ru, Rh, Ir and NiAl, derived from measurements (three are those of functionals that match molecular beams, one of them RPBE), the mean absolute error was 0.41 eV (46% of the mean size) in rev-vdW-DF2, 0.50 (55%) in r²SCAN+rVV10, 0.35 (39%) in optB88-vdW and 0.16 (18%) in RPBE. On average rev-vdW-DF2 put the 7 from the gas 0.56 eV (77%) too low, the 5 splittings on the surface 0.29 eV (31%) too low and the 3 recombinations 0.28 eV (22%) too high. In rev-vdW-DF2, 29 differences between them of over 0.2 eV (0.87 on average) were 58% off, and 86% had the right sign. So rev-vdW-DF2 missed our pass mark (0.2 eV and 25%, with differences under 50% off and 85% right in sign). RPBE met it. Trends between faces are barely tested. No measured case had a halogen, a precursor or a large ligand, or was on Mo or a silicide.", "A random 162 steps were searched again on PET-MAD alone, about three times as hard and from another seed. In rev-vdW-DF2 its top was over 0.1 eV lower (about 14% of a typical barrier) in 24, and that much higher in 11. Only 10 of the lower ones were converged saddles that lead to the products, and those were at most 0.5 eV lower.", "As a test of the program alone, VASP made r²SCAN+rVV10 single points on the same structures for 1099 steps of smaller fragments without spin. Its barriers differed from our DFT code's by a mean 0.004 eV (0.6% of their mean size), and by at most 0.03."], "outcome": "The top is a saddle that was converged on DFT's forces, with a negative curvature along its mode. DFT relaxations from its two sides gave the structures before and after it. Those could stop at 0.05 eV/Å, so either may be a shelf and no true minimum.", "top_above_the_reactants_eV": {"rev-vdW-DF2": 1.18, "r²SCAN+rVV10": 1.22, "optB88-vdW": 1.16, "RPBE": 1.32, "range": "0.16 eV, 13% of their mean size (0.06 eV without RPBE)"}, "reaction_energy_eV": {"rev-vdW-DF2": 0.06, "r²SCAN+rVV10": -0.19, "optB88-vdW": 0.04, "RPBE": -0.05, "range": "0.25 eV, of values near zero (0.25 eV without RPBE)", "signs": "differ"}, "rates": {"about": "By transition-state theory, at kT/h over the highest in free energy of the top and the two sides, with no tunnelling, diffusion or count of equivalent paths. Where two fragments meet, a constant is per site, and is to be multiplied by both coverages. The adsorbate's atoms vibrate harmonically on a rigid slab, with imaginary modes and those under 50 cm⁻¹ raised to that, which understates the entropy of what is loosely bound.", "°C": [200, 300, 400], "forward": {"rev-vdW-DF2_zero_point_change_to_the_top_eV": -0.11, "rev-vdW-DF2_prefactor_over_the_top_at_300_°C_per_s": "7.2e+12", "log10_rate_constant_per_s": {"rev-vdW-DF2": [1.4, 3.5, 4.9], "r²SCAN+rVV10": [0.9, 3.1, 4.6], "optB88-vdW": [1.6, 3.6, 5.1], "RPBE": [-0.1, 2.2, 3.9], "range": [1.7, 1.4, 1.2], "range_without_RPBE": [0.7, 0.5, 0.5]}}, "backward": {"rev-vdW-DF2_zero_point_change_to_the_top_eV": 0.02, "rev-vdW-DF2_prefactor_over_the_top_at_300_°C_per_s": "3.3e+11", "log10_rate_constant_per_s": {"rev-vdW-DF2": [-0.5, 1.5, 3.0], "r²SCAN+rVV10": [-3.7, -1.1, 0.8], "optB88-vdW": [-0.6, 1.5, 3.0], "RPBE": [-3.3, -0.7, 1.1], "range": [3.2, 2.6, 2.2], "range_without_RPBE": [3.2, 2.6, 2.2]}}}, "in_rev-vdW-DF2": {"apart": {"CH3N(C)CHC*": "C to 3 Co (×2)", "CHC*": "C to 3 Co (×2)", "CH3NC*": "C to 3 Co"}, "along_the_path": {"before": {"eV_against_the_top_on_the_structures_mesh": -1.16, "parting_C2–N4_Å": 1.38, "bonded": "C to 3 Co (×2)"}, "top": {"eV_against_the_top_on_the_structures_mesh": 0.0, "parting_C2–N4_Å": 2.18, "bonded": "C to 3 Co (×2); C to 1 Co; N to 1 Co"}, "after": {"eV_against_the_top_on_the_structures_mesh": -1.06, "parting_C2–N4_Å": 4.19, "bonded": "C to 3 Co (×3)"}}, "at_the_top": {"bonds_to_the_slab_Å": {"C1–Co(s)": [1.86, 1.89, 1.95], "C2–Co(s)": [1.92], "N4–Co(s)": [2.2], "C5–Co(s)": [1.85, 1.88, 1.97]}, "own_bonds_Å": {"C1–C2": 1.35, "C2–H3": 1.09, "N4–C5": 1.3, "N4–C6": 1.45, "C6–H7": 1.1, "C6–H8": 1.1, "C6–H9": 1.1}, "bader_charge_e": -1.02, "bader_charges_e": {"C1": -0.44, "C2": -0.17, "H3": 0.12, "N4": -1.09, "C5": 0.14, "C6": 0.34, "H7": 0.03, "H8": 0.03, "H9": 0.03}, "work_function_eV": {"clean": 5.21, "with_it": 4.33}, "d_band_centre_of_the_bonded_atoms_when_clean_eV": -1.39, "moment_of_the_cell_μB": {"clean": 106.89, "with_it": 103.32}, "largest_move_of_a_slab_atom_Å": 0.14, "wavenumbers_cm-1": "351i 95 133 152 192 245 288 327 392 434 483 517 552 717 798 923 1061 1098 1337 1348 1413 1425 1447 2896 2967 3016 3139", "structure_Å": "C1 0.00 0.00 1.25; C2 -0.21 1.14 1.94; H3 -0.02 1.60 2.91; N4 -2.37 0.91 2.14; C5 -2.59 -0.02 1.26; C6 -3.27 1.37 3.18; H7 -4.32 1.33 2.84; H8 -3.16 0.74 4.08; H9 -3.02 2.41 3.44; Co(s) -1.30 -0.75 0.10; Co(s) 1.22 -0.73 0.05; Co(s) -0.03 1.56 0.07; Co(s) -2.54 1.53 0.04; Co(s) -3.81 -0.72 0.06"}}, "run_times": ["a search for a fragment's poses with the learned potential PET-MAD (73 atoms): 822 s on 16 vCPUs (Intel Xeon).", "a search for a step's saddles with the learned potential PET-MAD (73 atoms): 690 s on 16 vCPUs (AMD EPYC).", "rev-vdW-DF2 search for a saddle and its ends in our DFT code, with the learned potential PET-MAD choosing the steps, 2 runs (73 atoms): 1,183 to 1,466 s each on 16 vCPUs (AMD EPYC, Intel Xeon).", "rev-vdW-DF2 relaxation of a slab in our DFT code (64 atoms): 82 s on 16 vCPUs (Intel Xeon).", "rev-vdW-DF2 single point on a slab in our DFT code, with a search for lower electronic states, 3 runs (64 to 73 atoms): 138 to 294 s each on 16 vCPUs (AMD EPYC, Intel Xeon).", "r²SCAN+rVV10 single point on a slab in our DFT code, with a search for lower electronic states, 2 runs (64 to 73 atoms): 241 to 248 s each on 16 vCPUs (AMD EPYC).", "optB88-vdW single point on a slab in our DFT code, with a search for lower electronic states, 2 runs (64 to 73 atoms): 277 to 338 s each on 16 vCPUs (Intel Xeon).", "RPBE single point on a slab in our DFT code, with a search for lower electronic states, 2 runs (64 to 73 atoms): 124 to 132 s each on 16 vCPUs (AMD EPYC).", "searches for saddles and their ends with a learned potential, and not DFT (73 atoms): 21 s on one shared H100.", "rev-vdW-DF2 force constants of an adsorbate by finite differences in our DFT code, 2 runs (73 atoms): 435 to 649 s each on 16 vCPUs (AMD EPYC)."]}